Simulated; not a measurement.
{"formula": "YFe2Al10", "space_group": "Cmcm", "property": "Bader charges", "method": {"name": "r²SCAN, with Bader's analysis of an all-electron density by linearised augmented plane waves (LAPW), on the structure that was relaxed by PAW", "program": "The DFT code, after a first analysis in the DFT code", "known_error": "LAPW is used since a transition metal here has several Al neighbours, and the boundary between them is sensitive to the density near Al. We give no figure for LAPW's own error, and these values are for one functional, one volume and one k-mesh, and for its default basis. The DFT code warns that the density near some atoms is so flat that even a small error or strain could create a maximum there, and change an atom's charge by over 1 e."}, "notes": ["Sites are numbered by element in the order of the structure's list, and are given only where an element's atoms differ by 0.05 e or more.", "A Bader charge is not an oxidation state: in a salt it's usually smaller, and in an alloy it also counts how the atoms share the space.", "Our own script averages the atoms' charges, and gives any maximum of the density on a bond between two like atoms of a non-metal or metalloid to those atoms.", "Electrons between the atoms, as in an electride, count as an atom's unless the density has a maximum there."], "caution": "The crystal's structure or ground state is in some doubt; see the notes after the results.", "structure": {"cell": {"a": 8.882, "b": 10.086, "c": 8.914}, "sites": [["Y", "4c", 0, 0.1251, 0.25], ["Fe", "8d", 0.25, 0.25, 0], ["Al", "8e", 0.2275, 0, 0], ["Al", "8f", 0, 0.1596, 0.5973], ["Al", "8f", 0, 0.3755, 0.0506], ["Al", "8g", 0.1506, 0.6288, 0.25], ["Al", "8g", 0.228, 0.3603, 0.25]], "relaxed_in": "r²SCAN", "starting_structure": "a calculated one from the Materials Project"}, "values": {"mean_charges_e": {"Y": 1.56, "Fe": -4.05, "Al": 0.65}, "charges_of_unlike_sites_e": {"Al1": 0.95, "Al2": 0.51, "Al3": 0.63, "Al4": 0.48, "Al5": 0.71}, "mean_basin_volumes_Å3": {"Y": 15.4, "Fe": 28.8, "Al": 12.7}}, "ground_state": {"method": "r²SCAN", "program": "dft", "energy_above_hull_meV_per_atom": 0, "magnetic_order": "antiferromagnetic"}, "notes_on_the_results": {"notes": ["No other run in this record confirms LAPW's figures.", "The LAPW run was spin-polarised, and its cell of 52 atoms ended with an absolute magnetisation of 10.11 μB, for the first analysis's 9.68.", "The remaining notes are on the crystal's structure and ground state.", "Only some starts reach its moments, and DFT often gives such a metal moments that the real one lacks, so this one's may not be real."]}, "run_times": {"this_property": ["r²SCAN single point with Bader charges (52 atoms, 120 k-points, spin-polarised): 3.9 min on 16 vCPUs (AMD EPYC).", "r²SCAN all-electron LAPW single point with Bader charges (52 atoms, 120 k-points, spin-polarised): 19 min on 16 vCPUs (Intel Xeon).", "Together these used 6.1 vCPU-hours."]}}